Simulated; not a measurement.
{"formula": "Bi3InTa4O16", "space_group": "P1", "property": "elastic stiffness", "method": {"name": "r²SCAN, from the stresses under strains of about 1% with the atoms relaxed, at 0 K", "program": "dft", "known_error": "In our tests of r²SCAN on semiconductors and insulators without moments, the bulk modulus was typically 6% from the measured one (167 crystals), and the shear modulus 4%, mostly too high (57)."}, "notes": ["The constants are the independent ones, in Voigt's notation, with x along a and y in the plane of a and b.", "The first three moduli are a polycrystal's, as Hill's means of Reuss's and Voigt's bounds, and they give the sound speeds and the Debye temperature. The hydrostatic bulk modulus is a single crystal's, in the limit of zero pressure. The minimum conductivity is Cahill's estimate of what vibrations alone would carry in the same solid fully disordered, at high temperature, and isn't the crystal's.", "An elastically stable crystal can still have unstable vibrations.", "The values leave out spin–orbit coupling.", "The remaining notes are on the crystal's structure and ground state.", "With spin–orbit coupling a gap in r²SCAN is usually too narrow, so it needn't be nearer the real one than the gap without."], "structure": {"cell": {"a": 5.472, "b": 7.705, "c": 7.649, "alpha": 101.53, "beta": 92.48, "gamma": 90.76}, "sites": [["Bi", "1a", 0, 0, 0], ["Bi", "1a", 0.0399, 0.4874, 0.9434], ["Bi", "1a", 0.5339, 0.7375, 0.7045], ["In", "1a", 0.5663, 0.2466, 0.6493], ["Ta", "1a", 0.0381, 0.938, 0.5003], ["Ta", "1a", 0.0585, 0.4324, 0.4807], ["Ta", "1a", 0.503, 0.8035, 0.1697], ["Ta", "1a", 0.5316, 0.303, 0.1474], ["O", "1a", 0.1329, 0.675, 0.5012], ["O", "1a", 0.192, 0.8975, 0.2681], ["O", "1a", 0.2404, 0.2465, 0.995], ["O", "1a", 0.2803, 0.8009, 0.9305], ["O", "1a", 0.2771, 0.4327, 0.7117], ["O", "1a", 0.347, 0.0137, 0.6253], ["O", "1a", 0.3628, 0.3231, 0.3829], ["O", "1a", 0.4224, 0.558, 0.1527], ["O", "1a", 0.5867, 0.0624, 0.1553], ["O", "1a", 0.7207, 0.8275, 0.3706], ["O", "1a", 0.7168, 0.2862, 0.9218], ["O", "1a", 0.7372, 0.7479, 0.9792], ["O", "1a", 0.8029, 0.4847, 0.6606], ["O", "1a", 0.8545, 0.4011, 0.2671], ["O", "1a", 0.8653, 0.928, 0.7198], ["O", "1a", 0.9151, 0.1717, 0.5035]], "relaxed_in": "r²SCAN", "starting_structure": "a calculated one from the Materials Project"}, "values": {"bulk_modulus_GPa": 126, "shear_modulus_GPa": 62.7, "young_modulus_GPa": 161, "poisson_ratio": 0.29, "elastically_stable": true, "elastic_constants_GPa": {"C11": 249, "C12": 88.8, "C13": 88.5, "C22": 210, "C23": 74.4, "C33": 189, "C44": 45.6, "C55": 70.6, "C66": 75.1, "C14": 16.6, "C15": 10.1, "C16": 6.4, "C24": 0.5, "C25": -11.1, "C26": -2.5, "C34": 0.6, "C35": -9.0, "C36": -3.6, "C45": 2.2, "C46": -1.8, "C56": -1.3}, "density_g_per_cm3": 9.06, "hydrostatic_bulk_modulus_GPa": 125, "bulk_modulus_bounds_GPa": [125, 128], "shear_modulus_bounds_GPa": [60.7, 64.7], "universal_anisotropy_index": 0.35, "bulk_over_shear_modulus": 2.01, "young_moduli_along_x_y_z_GPa": [181, 164, 145], "linear_compressibilities_along_x_y_z_per_TPa": [1.83, 2.84, 3.36], "longitudinal_sound_speed_km_per_s": 4.81, "transverse_sound_speed_km_per_s": 2.63, "mean_sound_speed_km_per_s": 2.93, "debye_temperature_K": 370, "minimum_lattice_thermal_conductivity_W_per_m_K": 1.0}, "ground_state": {"method": "r²SCAN", "program": "dft", "energy_above_hull_meV_per_atom": 29, "magnetic_order": "none"}, "notes_on_the_results": {"notes": ["The remaining notes are on the crystal's structure and ground state.", "Without spin–orbit coupling, a wide gap in r²SCAN of an oxide of Bi is typically within about 10% of the measured edge of absorption."]}, "run_times": {"this_property": ["r²SCAN relaxation in a fixed cell for the elastic constants, 11 runs (24 atoms, 64 k-points): from 95 s to 4.4 min (both of those: 7 steps) on 4 vCPUs, summing to 30 min.", "r²SCAN relaxation in a fixed cell for the elastic constants, 2 runs (24 atoms, 64 k-points): 27 s (3 steps) and 33 s (7 steps) on 16 vCPUs (AMD EPYC).", "Together these used 2.3 vCPU-hours."]}}